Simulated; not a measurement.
{"formula": "Co2Fe3Ti(PO4)6", "space_group": "R3", "property": "relaxed structure and formation energy", "method": {"name": "r²SCAN+U (U = 2.3 eV on Co, 2.5 eV on Fe and 1.4 eV on Ti)", "program": "dft", "known_error": "On oxides and halides with a U in our tests, it missed measured formation enthalpies by 0.03 eV per atom and volumes by 1% on average. Its competing phases and elements may have used any of our builds. Put on one zero, their energies agreed within 0.13 meV per atom in nine of ten, but about one magnetic run in fifty ended in another state."}, "notes": ["A learned potential took the relaxation's first steps, and DFT finished it. No distortion of lower symmetry was looked for, except any that an order of spins or orbitals brings, so the crystal may be unstable against one.", "The hull is built from a list of measured and predicted phases of these elements, in the same method. Most of those were relaxed by a learned potential and then loosely by DFT, which in a few left the potential's cell as it was.", "The energies of the metals with a U, and of O₂, F₂ and Cl₂, each have a shift that is fitted to measured formation enthalpies.", "A label such as Co1 counts that element's sites, in the structure's order.", "The formation energy is relative to Co's fitted energy, Fe's fitted energy, Ti's fitted energy, black P (measured enthalpies usually start from red P or else from white P, which lies higher) and O₂'s fitted energy.", "In our tests on oxides, the gap in r²SCAN with a U missed measured ones by 0.5 eV on average, and was about as often too wide as too narrow.", "r²SCAN+U can choose the wrong magnetic order, or give one to a crystal that really has none."], "caution": "Some of these results are doubtful; see the notes after them.", "values": {"formation_energy_eV_per_atom": -2.247, "energy_above_hull_meV_per_atom": 39, "band_gap_eV": 0.25, "gap_is_direct": true, "least_direct_gap_eV": 0.25, "density_g_per_cm3": 3.49, "volume_Å3_per_atom": 11.94, "magnetic_order": "ferrimagnetic", "kind_of_order_is_decided_in_this_method": false, "net_moment_μB_per_formula_unit": 2.0, "dimensions_of_bonding": 3, "is_polar": true, "nearest_neighbours_Å": {"P–O": 1.51, "Ti–O": 1.87, "Fe–O": 1.91, "Co–O": 2.07}, "neighbours": {"Co1": "6 O (3 at 2.13 and 3 at 2.16 Å)", "Co2": "6 O at 2.07 Å [CoO₆ octahedron, angles 76 to 104°]", "Fe1 and Fe3": "6 O at 1.91 to 2.09 Å [FeO₆ octahedron, angles 75 to 101°]", "Fe2": "6 O (3 at 1.92 and 3 at 2.12 Å) [FeO₆ octahedron, uneven bonds, angles 74 to 100°]", "Ti": "6 O (3 at 1.87 and 3 at 2.02 Å) [TiO₆ octahedron, angles 79 to 97°]", "P1 and P2": "4 O at 1.51 to 1.56 Å", "O1, O5 and O6": "1 P at 1.51 to 1.52 Å and 1 Fe at 1.91 to 1.92 Å (P–O–Fe 151°)", "O2": "1 P at 1.54 Å and 1 Ti at 1.87 Å (P–O–Ti 156°)", "O3": "1 P at 1.56 Å, 1 Ti at 2.02 Å and 1 Co at 2.16 Å", "O4, O7 and O8": "1 P at 1.53 to 1.56 Å, 1 Co at 2.07 to 2.13 Å and 1 Fe at 2.06 to 2.12 Å"}, "shortest_distances_of_other_pairs_Å": {"Co–Fe": 2.9, "Co–Ti": 2.94}, "lowest_mixture_of_other_formulas": [{"formula": "Co3Fe4(PO4)6", "space_group": "P-1", "share_of_atoms": 0.642, "formation_energy_eV_per_atom": -2.156, "structure_is_from": "the Materials Project"}, {"formula": "TiP2O7", "space_group": "P2_1/c", "share_of_atoms": 0.139, "formation_energy_eV_per_atom": -2.761, "structure_is_by_analogy": true}, {"formula": "CoTi4(PO4)6", "space_group": "R-3", "share_of_atoms": 0.121, "formation_energy_eV_per_atom": -2.745, "structure_is_from": "the Materials Project"}, {"formula": "FePO4", "space_group": "P-1", "share_of_atoms": 0.083, "formation_energy_eV_per_atom": -2.197, "structure_is_from": "the Materials Project"}, {"formula": "O2", "share_of_atoms": 0.014}], "energy_above_that_mixture_meV_per_atom": 39}, "structure": {"cell": {"a": 8.56, "c": 20.327}, "sites": [["Co", "3a", 0, 0, -0.0005], ["Co", "3a", 0, 0, 0.4994], ["Fe", "3a", 0, 0, 0.1424], ["Fe", "3a", 0, 0, 0.353], ["Fe", "3a", 0, 0, 0.644], ["Ti", "3a", 0, 0, 0.8547], ["P", "9b", 0.0007, 0.7044, 0.2473], ["P", "9b", 0.0375, 0.369, 0.4152], ["O", "9b", 0.0056, 0.8042, 0.3096], ["O", "9b", 0.0109, 0.1947, 0.809], ["O", "9b", 0.0072, 0.83, 0.9221], ["O", "9b", 0.0209, 0.182, 0.4278], ["O", "9b", 0.1416, 0.6779, 0.8528], ["O", "9b", 0.1434, 0.4612, 0.3538], ["O", "9b", 0.1625, 0.4849, 0.7399], ["O", "9b", 0.1707, 0.684, 0.2376]], "relaxed_in": "r²SCAN+U (U = 2.3 eV on Co, 2.5 eV on Fe and 1.4 eV on Ti)", "before_relaxation": {"source": "a calculated one from the Materials Project", "space_group": "R3", "cell": {"a": 8.643, "c": 20.455}, "sites": [["Co", "3a", 0, 0, 0], ["Co", "3a", 0, 0, 0.4988], ["Fe", "3a", 0, 0, 0.1435], ["Fe", "3a", 0, 0, 0.3533], ["Fe", "3a", 0, 0, 0.6421], ["Ti", "3a", 0, 0, 0.8535], ["P", "9b", 0.0004, 0.7038, 0.2478], ["P", "9b", 0.0366, 0.3694, 0.414], ["O", "9b", 0.0052, 0.8038, 0.3097], ["O", "9b", 0.0105, 0.1947, 0.8083], ["O", "9b", 0.0123, 0.8345, 0.923], ["O", "9b", 0.0168, 0.1825, 0.4261], ["O", "9b", 0.14, 0.6761, 0.8528], ["O", "9b", 0.1406, 0.4642, 0.3528], ["O", "9b", 0.1664, 0.4862, 0.7388], ["O", "9b", 0.166, 0.6785, 0.238]]}}, "notes_on_the_results": {"notes": ["Through its 6 O, Co1 shares faces with 1 Fe and 1 Ti, and corners with 6 P. Through its 6 O, Co2 shares faces with 2 Fe, and corners with 6 P. Through its 6 O, each Fe shares a face with 1 Co, and corners with 6 P. Through its 6 O, Ti shares a face with 1 Co, and corners with 6 P. Through its 4 O, each P shares corners with 2 Co, 3 Fe and 1 Ti.", "The FePO₄ in the mixture lies 17 meV per atom below a measured form, which is in space group P3_121 (COD 1518115).", "No other structure of this formula was found to lie lower.", "The magnetic order is undecided, since the runs disagree on how the lowest states rank.", "Against the structure on which the magnetic orders were first compared, the lowest one's relaxation strains the crystal by up to 1.1% and shifts atoms by up to 0.09 Å.", "Occupations of the d shells' natural orbitals, out of 1 for each spin, with U = 2.3 eV on Co and 2.5 eV on Fe and 1.4 eV on Ti: Co1, majority 1.00 × 3, 0.99 × 2 and minority 0.99 × 2, 0.09 × 2, 0.03; Co2, majority 1.00 × 3, 0.99 × 2 and minority 1.00, 0.46, 0.23, 0.13, 0.09; Fe1, majority 1.00, 0.99 × 4 and minority 0.22, 0.21, 0.10 × 2, 0.08; Fe2, majority 1.00, 0.99 × 4 and minority 0.21 × 2, 0.11 × 2, 0.08. Other sites are left out.", "The electrons with a U may settle in several states, and this is the lowest that a search found in this cell. The orbitals with a U have less symmetry than the starting structure, and the atoms were free to follow.", "The band gap is direct, at Γ. Both edges of the gap belong to the minority spin."]}, "run_times": {"relaxation_and_ground_state": ["The learned potential PET-OMat, first guess at the structure, which DFT may not use (36 atoms): 17 s on 4 vCPUs (AMD EPYC).", "r²SCAN+U single point, 8 runs (spin-polarised): from 44 s (36 atoms, 3×3×3 k-mesh) to 9.8 min (72 atoms, 32 k-points, light settings) on 16 vCPUs (AMD EPYC), summing to 35 min.", "r²SCAN+U search for the lowest filling of the orbitals, 3 runs (36 atoms, spin-polarised, light settings): from 3.0 min (8 k-points) to 38 min (9 k-points) on 4 vCPUs (AMD EPYC), summing to 66 min.", "r²SCAN+U single point, 51 runs: from 31 s (36 atoms, 3×3×3 k-mesh, spin-polarised, light settings) to 35 min (72 atoms, 108 k-points, spin-polarised) on 16 vCPUs (AMD EPYC), summing to 3.3 h.", "r²SCAN+U relaxation, 12 runs (spin-polarised): from 4.1 min (36 atoms, 6×6×6 k-mesh, 2 steps) to 32 min (36 atoms, 5×5×5 k-mesh, 25 steps) on 16 vCPUs (AMD EPYC), summing to 2.8 h.", "r²SCAN+U single point with band energies, 2 runs (36 atoms, 6×6×6 k-mesh, spin-polarised): 3.1 min (bands at 30 k-points) and 5.5 min (bands at 228 k-points) on 16 vCPUs (AMD EPYC).", "Together these used 114 vCPU-hours."]}}